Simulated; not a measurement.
{"formula": "MoOCl2", "space_group": "C2/m", "property": "relaxed structure and ground state", "method": {"name": "BLYP", "program": "dft", "in_general": "The crystal is relaxed with density functional theory in a plane-wave PAW code, using BLYP, a GGA functional, with spin. DFT starts from a learned potential's guess (PET-MAD or PET-OMat) where that lies near the starting structure, and from the starting structure too where the guess goes far. A few collinear magnetic orders are tried wherever a moment survives, and the relaxation keeps the starting symmetry unless such an order lowers it. All this is at 0 K, for perfectly ordered crystals, without zero-point energy, spin–orbit coupling, a Hubbard U or long-range dispersion forces."}, "caution": "Some of these results are doubtful; see the notes after them.", "structure": {"cell": {"a": 22.3, "b": 3.808, "c": 6.726, "beta": 101.2}, "sites": [["Mo", "4i", 0, 0, 0.2133], ["O", "4i", 0.5, 0, 0.2174], ["Cl", "4i", 0.0753, 0, 0.5485], ["Cl", "4i", 0.09, 0, 0.058]], "relaxed_in": "BLYP", "starting_structure": "a calculated one from the Open Quantum Materials Database", "before_relaxation": {"space_group": "C2/m", "cell": {"a": 13.663, "b": 3.795, "c": 6.541, "beta": 105.26}, "sites": [["Mo", "4i", 0, 0, 0.2125], ["O", "4i", 0.4999, 0, 0.2186], ["Cl", "4i", 0.1245, 0, 0.5682], ["Cl", "4i", 0.1484, 0, 0.0819]]}}, "values": {"volume_Å3_per_atom": 35.02, "density_g_per_cm3": 2.17, "formation_energy_eV_per_atom": -1.432, "band_gap_eV": 0.0, "magnetic_order": "none"}, "notes_on_the_results": {"notes": ["Relaxed MoOCl₂: space group C2/m, 8 atoms in the primitive cell, 35.02 Å³ per atom, 2.17 g/cm³", "Neighbours: Mo has 2 O at 1.90 Å (178° apart), 4 Cl (2 at 2.44 and 2 at 2.54 Å) and 1 Mo at 2.87 Å [MoO₂Cl₄ octahedron, angles 81 to 108°]. O has 2 Mo at 1.90 Å (178° apart). Cl1 has 2 Mo at 2.54 Å (99° apart). Cl2 has 2 Mo at 2.44 Å (72° apart).", "The strongest bonds, judged by their lengths, form layers, and the shortest contact between those is Cl–Cl at 7.57 Å.", "DFT ends in this structure from a learned potential's guess, which lay near the starting structure.", "Formation energy: −1.432 eV per atom, from bcc Mo (space group Im-3m), O₂ molecules and Cl₂ molecules.", "Magnetism: no moments. Weak ones appear on a coarse mesh of k-points, but not on the finest.", "Band gap (BLYP): none, so it is a metal. The density of states at the Fermi level, averaged over about 0.1 eV, is 0.48 per eV per atom."], "on_the_method": {"caveats": ["Its layers, chains or molecules are all but unbound in this functional, so its volume probably depends on where the relaxation stopped."]}}, "run_times": {"this_calculation": ["The learned potential PET-MAD, first guess at the structure, which DFT may not use (8 atoms): 11 s on 4 vCPUs (AMD EPYC).", "BLYP single point, 7 runs (8 atoms): from 8 s (100 k-points, light settings) to 70 s (100 k-points, spin-polarised, light settings) on 4 vCPUs (Intel Xeon), summing to 2.5 min.", "BLYP single point, 6 runs (spin-polarised, light settings): from 13 s (16 atoms, 50 k-points) to 51 s (16 atoms, 60 k-points) on 16 vCPUs, summing to 2.7 min.", "BLYP relaxation, unconverged (8 atoms, 240 k-points, spin-polarised, 30 steps): 5.1 min on 16 vCPUs (AMD EPYC).", "BLYP relaxation, 5 runs (8 atoms): from 14 s (160 k-points, spin-polarised, 2 steps) to 8.7 min (405 k-points, spin-polarised, 27 steps) on 16 vCPUs, summing to 19 min.", "BLYP single point with band energies (8 atoms, 200 k-points, bands at 240 k-points): 6 s on 16 vCPUs (AMD EPYC).", "Together these used 7.3 vCPU-hours."]}}